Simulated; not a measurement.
{"formula": "Ba2CdB6O12", "space_group": "R-3", "property": "large polarons", "method": {"name": "r²SCAN, by Fröhlich's model and Feynman's solution of it, from the band masses, the Born charges and the vibrations at Γ", "program": "dft", "known_error": "In our tests on six simple semiconductors and halides, the electrons' coupling lay within 20% of the value that follows from measurements in five (listed by Devreese, arXiv:cond-mat/0004497) and was half of it in CuCl (whose measured phonon we took from memory), and holes, edges of d or f bands and compounds of Pb, Bi or Po weren't tested."}, "notes": ["Masses are in electron masses, at the polar phonons' energy from each band edge, and α is the Fröhlich coupling. The model leaves out short-range forces, which can trap a carrier whatever its α.", "Here k is in the reciprocal vectors of the cell that is given.", "The remaining notes are on the crystal's structure and ground state.", "The gap in r²SCAN is typically 20 to 30% too narrow, by our tests."], "structure": {"cell": {"a": 7.161, "c": 17.268}, "sites": [["Ba", "6c", 0, 0, 0.2092], ["Cd", "3a", 0, 0, 0], ["B", "18f", 0.0478, 0.2187, 0.5861], ["O", "18f", 0.0008, 0.2488, 0.9141], ["O", "18f", 0.0455, 0.211, 0.4119]], "relaxed_in": "r²SCAN", "starting_structure": "a calculated one from the Materials Project"}, "values": {"electron_frohlich_coupling": 2.87, "electron_polaron_binding_meV": 148, "electron_polaron_mass_m_e": 1.0, "hole_frohlich_coupling": null, "hole_polaron_binding_meV": null, "hole_polaron_mass_m_e": null, "mean_longitudinal_polar_phonon_meV": 49}, "ground_state": {"method": "r²SCAN", "program": "dft", "energy_above_hull_meV_per_atom": 0, "magnetic_order": "none"}, "notes_on_the_results": {"notes": ["ε∞ is 2.88 and ε₀ is 7.39, and 1/ε∞ − 1/ε₀, as a mean over directions, is 0.212. The longitudinal polar modes that screen most lie between 22 and 187 meV. One mean stands for them only roughly.", "Electrons, at Γ: the conductivity mass is 0.56, and α uses ⟨√m⟩² = 0.56. Summed over the polar modes, α is 2.87, and with a mean phonon of 50 meV the length √(ħ/2mω) is 11.7 Å. The polaron is bound by 148 meV, and its mass is 1.0.", "Holes, at the zone-boundary point k = (0, 0.5, 1): the conductivity mass is 3.1, and α uses ⟨√m⟩² = 4.0. Summed over the polar modes, α is 7.75, and with a mean phonon of 49 meV the length √(ħ/2mω) is 4.4 Å. The polaron is bound by 451 meV, and its mass is 160. With the band's anisotropy, the coupling adds to the polaron's mass, to first order, as α = 10.67 would in a round band. By direction and band, the masses run from about 1.6 to 22 or more, so one mass stands for them only roughly. The polaron's binding and mass are unsure, since so strongly coupled a carrier may well trap itself and hop, which a large polaron's model doesn't describe. None of these numbers for the holes counts as a value, since in some directions their band turns back short of the energy at which its mass is fitted, so that the fitted masses jump from one direction to the next.", "Each band within 0.12 eV of an edge is calculated out to 0.4 Å⁻¹ from it, and interpolated smoothly between the calculated directions. The conductivity mass is from the carriers' mean squared speed in those bands, by Boltzmann's weights. Their kT is set to two fifths of the phonons' energy, so that a parabolic band's current would be carried at that energy.", "For the coupling and the range of masses, a band is taken as a parabola in each direction, which understates α and the polaron's mass where it flattens further out. Where it doesn't reach the phonons' energy, the parabola is fitted where it comes nearest to that, and is rough. In the coupling, a split-off band counts by its Boltzmann factor at 300 K, or is left out if it's over 0.04 eV away and flat in some direction. A polaron's mass is the conductivity mass times the factor that Feynman's whole solution gives for the ellipsoid that best fits its band."]}, "run_times": {"this_property": ["r²SCAN DFPT Γ-point phonons, permittivity and Born charges with their ground state (21 atoms, 50 k-points, further k-points of its own for the field's response): 50 s on 16 vCPUs (Intel Xeon).", "r²SCAN single point with band energies, 2 runs (21 atoms, 50 k-points): 15 s (bands at 77 k-points) and 22 s (bands at 189 k-points) on 16 vCPUs (Intel Xeon).", "Together these used 23 vCPU-minutes."]}}